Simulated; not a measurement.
{"formula": "HgS", "space_group": "F-43m", "property": "dilute substitutional solute", "of": {"solute": "In"}, "method": {"name": "r²SCAN+rVV10 supercell, relaxed in a fixed cell and corrected for its strain", "program": "dft", "known_error": "In pure non-magnetic metals, plain r²SCAN missed 22 measured heats of solution by 0.13 eV on average and up to 0.5, 32 changes of volume by 0.6 Å³ and up to 3.8, with transition metals' the worst, and 18 bindings with a vacancy by 0.07 eV and up to 0.2, and all three heats at saturation were 0.3 to 0.7 eV too high; no compound was checked."}, "notes": ["One atom of In took the place of one of Hg or S in a supercell of 54 atoms that repeats every 12.5 Å, and the atoms were relaxed in the fixed cell. Each of two unlike sites was calculated.", "The values leave out spin–orbit coupling.", "The remaining notes are on the crystal's structure and ground state.", "A real form can lie above another if it is made at high pressure or temperature. DFT can also misrank two forms, as r²SCAN puts rutile above anatase, and hcp Co above bcc."], "caution": "Some of these results are doubtful; see the notes after them.", "values": {"heat_of_solution_from_its_element_eV": null, "heat_of_solution_at_saturation_eV": null, "change_of_volume_Å3_per_solute_atom": null, "strongest_binding_with_a_neighbouring_vacancy_that_is_not_rare_at_that_chemical_potential_eV": null}, "structure": {"cell": {"a": 5.895}, "sites": [["Hg", "4a", 0, 0, 0], ["S", "4c", 0.25, 0.25, 0.25]], "relaxed_in": "r²SCAN+rVV10", "starting_structure": "a measured one from the Crystallography Open Database"}, "ground_state": {"method": "r²SCAN+rVV10", "program": "dft", "energy_above_hull_meV_per_atom": 42, "magnetic_order": "none"}, "notes_on_the_results": {"notes": ["With the In on Hg, a check fails. It seems to shift the Fermi level of so small a supercell, which can make its energy far too high. With a lone vacancy of Hg, a check fails. It seems to shift the Fermi level of so small a supercell, which can make its energy far too high. So the numbers below are only as calculated, and none counts as a value.", "Its heat of solution on Hg is −1.48 eV, counted from fcc In (space group Fm-3m), so dissolving it gives off heat. That is for the growth of the host that favours the solute most, with a chemical potential, counted from the element at 0 K, of −0.40 eV for Hg, in equilibrium with elemental S. The heat would be 1.76 eV on S, in the growth that favours each. So those differences needn't be site preferences. The In prefers the site of Hg to that of S by 3.64 eV where the host is grown poorest in Hg, and the site of Hg to that of S by 2.84 eV where it is poorest in S. At saturation the heat on Hg is 0.41 eV, with chemical potentials, counted from the elements at 0 K, of −1.49 eV for In and 0.00 eV for Hg, in equilibrium with elemental Hg and solid HgIn₂S₄ from the Materials Project. The higher the heat at saturation, the less dissolves.", "With the In on Hg, relaxing moves the nearest atoms: 4 S by 0.06 Å inwards. The In stays on the site, and as nearest neighbours has 4 S at 2.49 Å. By the cell's stress and the host's bulk modulus, each atom of In would swell the crystal by 6.8 Å³, or 27% of a mean atom's volume. This state has no moments, and no run started with one on the solute.", "Its binding energy with a vacancy of S at 2.55 Å is −0.52 eV, so they repel. There the In, which is on Hg, moves 0.59 Å away from the empty site. With other neighbours it is 1.16 eV for Hg at 4.17 Å. Each is counted from the solute and the vacancy in cells of their own, with every cell corrected for its strain. A lone vacancy takes 1.51 eV on S and 1.91 eV on Hg, in the growth for which the heat of solution is given. A kind that takes over 0.3 eV more than the cheapest is rare, and its binding doesn't count.", "With the In on S, a check fails. It seems to shift the Fermi level of so small a supercell, which can make its energy far too high. That bears only on a much dearer site's figure.", "No site between the atoms was calculated. Each cell was relaxed again after the In, or a lone vacancy's neighbour, had been pushed 0.3 Å off its place, so that no symmetry could hold it. That lowered the cell's energy by 0.28 eV for the lone In on S and 0.38 eV for the lone vacancy of S, and the results above are for those forms. A lower form may still have been missed. Zero-point motion and the entropy of vibrations are left out.", "Only the neutral solute was calculated. The host's bands only touch or overlap slightly, so the real crystal may have a gap, and a charged solute may then cost less.", "The remaining notes are on the crystal's structure and ground state.", "The crystal lies 42 meV per atom above another structure of this formula, a measured one (COD 9012082) in space group P3_221.", "The ground state's bands, in r²SCAN+rVV10, touch or overlap only slightly, and that functional can close a real gap."]}, "run_times": {"this_property": ["Choice of a supercell: 2 s on 16 vCPUs (AMD EPYC).", "r²SCAN+rVV10 single point (2 atoms, 15×15×15 k-mesh): 8 s on 4 vCPUs (AMD EPYC).", "r²SCAN+rVV10 single point, 2 runs (2 atoms, 15×15×15 k-mesh): 6 s each on 4 vCPUs (AMD EPYC).", "r²SCAN+rVV10 single point, 8 runs (5×5×5 k-mesh): from 37 s (53 atoms) to 3.9 min (54 atoms) on 16 vCPUs (AMD EPYC), summing to 14 min.", "r²SCAN+rVV10 relaxation in a fixed cell, 19 runs (16 k-points): from 14 s (53 atoms, 5 steps) to 4.1 min (54 atoms, 19 steps) on 16 vCPUs (AMD EPYC), summing to 20 min.", "r²SCAN+rVV10 relaxation in a fixed cell (53 atoms, 16 k-points, 7 steps): 38 s on 16 vCPUs (AMD EPYC).", "Together these used 9.2 vCPU-hours.", "Its runs, timed or not, include those on the perfect crystal, but not any shared ones behind its elements' energies and its competing phases."]}}